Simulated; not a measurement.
{"formula": "Ba2Pt7O18", "space_group": "P-1", "property": "refractive index and optical absorption", "method": {"name": "r²SCAN by independent particles, moved to HSE06's gap, without excitons, local fields, phonons or spin–orbit coupling", "program": "dft"}, "notes": ["Coordinates of k are in the reciprocal axes of the conventional cell.", "The remaining notes are on the crystal's structure and ground state.", "Where the moments lie on non-metals, the gap in r²SCAN can be far narrower than a hybrid functional's.", "r²SCAN can choose the wrong magnetic order, or give one to a crystal that really has none."], "caution": "Some of these results are doubtful; see the notes after them.", "structure": {"cell": {"a": 6.786, "b": 7.109, "c": 7.531, "alpha": 92.39, "beta": 95.78, "gamma": 114.37}, "sites": [["Ba", "2i", 0.3174, 0.689, 0.121], ["Pt", "1a", 0, 0, 0], ["Pt", "2i", 0.174, 0.3796, 0.6958], ["Pt", "2i", 0.1873, 0.8724, 0.6798], ["Pt", "2i", 0.4019, 0.2861, 0.3867], ["O", "2i", 0.0821, 0.2808, 0.9282], ["O", "2i", 0.085, 0.5983, 0.7737], ["O", "2i", 0.0973, 0.1098, 0.2619], ["O", "2i", 0.1173, 0.7791, 0.4266], ["O", "2i", 0.2726, 0.9969, 0.9317], ["O", "2i", 0.2948, 0.1739, 0.6198], ["O", "2i", 0.3092, 0.511, 0.4763], ["O", "2i", 0.4725, 0.5606, 0.8164], ["O", "2i", 0.4946, 0.9238, 0.6729]], "relaxed_in": "r²SCAN", "starting_structure": "a guess, made by putting other elements into another crystal's structure, and relaxing or resizing it with learned potentials"}, "values": {"refractive_index_at_589_nm": null, "onset_of_direct_absorption_at_1_per_μm_eV": null}, "ground_state": {"method": "r²SCAN", "program": "dft", "energy_above_hull_meV_per_atom": 0, "magnetic_order": "ferrimagnetic", "kind_of_order_is_decided_in_this_method": false}, "notes_on_the_results": {"notes": ["The unshifted direct gap is under 0.15 eV. The dipoles grow as one over that gap, and a shift doesn't shrink them, so the absorption near the edge can be far too high. So none of the figures in these notes is given as a value.", "Optical spectrum by independent particles, in the DFT code with r²SCAN, without excitons, local fields, phonons or spin–orbit coupling. Every transition is moved up by 0.60 eV, which makes the least direct gap 0.72 eV, as in HSE06. The band gap in HSE06 is 0.68 eV, and without phonons nothing is absorbed between the two.", "The transition across r²SCAN's least direct gap, at a point near k = (0.11, 0.08, 0.4), is forbidden or nearly so: its Kane energy 2|p|²/m is under 0.01 eV. No transition at that point up to 3.0 eV higher has a mean Kane energy of 1 eV. But absorption is strong just above that gap, from transitions at other k-points, so this one doesn't describe the edge, which is given no Kane energy.", "Averaged over polarisations, absorption reaches 1 per μm (10⁴ cm⁻¹) at 0.72 eV, which is 0.04 eV above the band gap of 0.68 eV, and 10 per μm at 0.76 eV. At 589 nm (2.10 eV) it is 16 per μm.", "The polarisations' onsets lie close together: their spread, from where one reaches 1 per μm to where all do, is 0.01 eV.", "Up to 8 eV, the mean ε₂ has peaks of 16 at 0.9 eV and 9.6 at 5.9 eV.", "With the ions held, the mean permittivity is 15.02 in the static limit, for a long-wave index of 3.88 and a birefringence of 0.577. At 589 nm the mean refractive index is 2.39 (2.06 at 32° from c, 2.45 at 29° from b and 2.66 at 24° from a), with a birefringence of 0.605. That photon's energy lies above the direct gap, so the index there is the real part of a complex one, and can change fast with the wavelength. The mean index rises by 0.2391 from 656 to 486 nm, for an Abbe number of 5.8, which doesn't count, since the crystal absorbs at or near those wavelengths.", "Sunlight (AM1.5G) offers 61.0 mA/cm² above the band gap of 0.68 eV, of which a film 500 nm thick on a mirror, with no reflection at its front, absorbs 59.4. With only the radiative loss of a perfect absorber with that gap, the film's efficiency would be 22.4%.", "The shift exceeds the gap that it corrects, so the strength of the absorption near the edge is uncertain. In a magnet one shift for all transitions is crude, and those within an ion's own shell, which colour many such crystals, are missing. Its magnetic order, with its orbitals, has less symmetry than the given structure, and so adds to any difference between polarisations. Domains, or warmth, would average that part out. If p, d or f levels of Pt form a band edge, spin–orbit coupling mixes them, which can brighten a weak or forbidden transition, though not one that parity forbids.", "HSE06 can hold up moments and open a false gap in a compound of a 4d or 5d metal that is really a metal, as many ruthenates and molybdates are.", "The remaining notes are on the crystal's structure and ground state.", "The magnetic order is undecided, since the lowest states are too close to rank with confidence."], "on_the_method": {"known_error": "Our tests don't cover a spectrum that fails its checks."}}, "run_times": {"this_property": ["HSE06 single point with band energies, 2 runs (27 atoms, 3×3×3 k-mesh, spin-polarised): 3.8 min (bands at 7 k-points) and 10 min (bands at 12 k-points) on 16 vCPUs (AMD EPYC).", "PBEsol+U single point (27 atoms, 8 k-points, spin-polarised): 25 s on 4 vCPUs (AMD EPYC).", "HSE06 single point (27 atoms, 3×3×3 k-mesh, spin-polarised): 10 min on 16 vCPUs (AMD EPYC).", "r²SCAN single point with independent-particle optics, 2 runs (27 atoms, 315 k-points, spin-polarised): 7.5 min (1 k-point for the optics, 76 empty bands) and 57 min (119 empty bands) on 16 vCPUs (AMD EPYC).", "Together these used 24 vCPU-hours."]}}